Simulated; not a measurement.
{"formula": "La2MgNiO6", "space_group": "R-3", "property": "point defect", "of": {"defect": "Mg vacancy"}, "method": {"name": "DD-RSH-CAM supercell at one k-point, with the atoms held where r²SCAN left them after a search in PBEsol, and corrected for its size", "program": "VASP 6.6.1, with our DFT code for the band gap and the permittivities, and pydefect 0.10.1 for the correction"}, "notes": ["Charges from +2 to −2 were calculated, in a supercell of 80 atoms whose images lie 10.8 Å apart. There, at one mean-value k-point, away from Γ, VASP relaxed 29 defect structures with PBEsol, and then, with r²SCAN, the best at each charge that the defect held. A relaxation stops, often at its first step in the second functional, once it is predicted to gain under 4 meV more in the first or 8 meV in the second, and that gain is counted. One that runs out of steps may have up to 50 meV left. The size correction (after Kumagai and Oba) uses a static permittivity of 22 to 27 by axis.", "VASP then ran DD-RSH-CAM on four of the defect's structures and on the perfect cell, with the atoms held. Those are the states that were stable in r²SCAN or might become so, and the hybrid hasn't tested any other charge. The valence-band top is the perfect cell's highest level, moved by r²SCAN's step from its k-point to the true top, and the gap of 3.6 eV is DD-RSH-CAM's by our DFT code. DD-RSH-CAM's share of exact exchange falls from 100% at short range to 16% at long range, which is the inverse of the crystal's electronic permittivity, and is half way between at 0.3 Å. Where a band edge is made of d levels whose shell isn't full, DD-RSH-CAM's gap can be far too wide: by 1 to 3 eV in the monoxides from MnO to NiO (Liu et al., 2020, J. Phys.: Condens. Matter 32, 015502). In our tests it is 0.7 eV too wide in TiO₂, whose shell is empty, and in LiCoO₂, whose cobalt has no moment, it is 6.5 eV where HSE06 gives 4.2.", "Only the nearest neighbours are listed, so longer bonds may be left out. The host's Ni may turn high-spin beside a defect, which wasn't sought, so lower states may have been missed.", "The remaining notes are on the crystal's structure and ground state.", "The gap in r²SCAN is typically 20 to 30% too narrow, by our tests."], "caution": "Some of these results are doubtful; see the notes after them.", "values": {"host_band_gap_eV": 3.57, "stable_charges": null, "transition_levels": [{"charges": "+1/-2", "above_valence_band_eV": null, "below_conduction_band_eV": null}]}, "structure": {"cell": {"a": 5.474, "c": 13.174}, "sites": [["La", "6c", 0, 0, 0.2508], ["Mg", "3a", 0, 0, 0], ["Ni", "3b", 0, 0, 0.5], ["O", "18f", 0.0152, 0.4572, 0.2475]], "relaxed_in": "r²SCAN", "starting_structure": "a calculated one from the Materials Project"}, "ground_state": {"method": "r²SCAN", "program": "our DFT code", "energy_above_hull_meV_per_atom": 0, "magnetic_order": "none"}, "notes_on_the_results": {"notes": ["As the Fermi level rises through the gap, the defect's charge seems to go from +1 to −2. (+1/−2) isn't settled: at a charge of −1, the search for a trapped hole found only one that has at most a quarter of its orbital on any one atom, and whose depth this method can't give. Such a carrier can still be a small polaron that one atom shares with its neighbours. By r²SCAN or r²SCAN+rVV10, with the self-interaction taken out, most that we examined had over two thirds of their orbital on seven atoms. Whatever that state's energy, the charges 0 and −2 cross 1.02 eV above the valence-band top and 2.55 eV below the conduction-band bottom. The charge of +1 may not be stable at all, since the state at a charge of −1 may lie lower.", "Counting from the valence-band top, the study from r²SCAN's energies, in HSE06's gap of 2.7 eV, has (+2/−2) unsettled at 0.62 eV. Not all of that study's levels are settled.", "At a charge of −2, its 6 nearest O (at first 2.02 Å away) move about 0.05 Å outwards. At a charge of +1, with one unpaired electron, one O atom nearby moves 1.3 Å, and then has 1 O at 1.37 Å.", "At a charge of +1, DD-RSH-CAM leaves a force of 3.5 eV/Å, net of any in the perfect cell, on an atom, so that state might gain up to some tenths of an eV by relaxing.", "At a charge of 0 or above, the vacancy's holes can bond the anions around it in many ways. So further starting structures brought those anions together, or moved one towards the empty site. The most promising new structures, if any, were also relaxed in r²SCAN, and count where it finds them clearly lower. A still lower one isn't ruled out. At a charge of +1 the host's own atoms have taken moments in the hybrid, which the runs without spin lack. That can make it far too stable, so these levels and energies can't be trusted.", "These further numbers aren't settled. By DD-RSH-CAM's own states, at +2, +1, 0 and −2, (+1/−2) lies 1.60 eV above the valence-band top."], "on_the_method": {"known_error": "This sort of defect wasn't checked systematically, but donors' levels deeper than 0.1 eV were 0.4 eV from measured ones on average, and anion vacancies' 0.2 eV."}}, "run_times": {"this_property": ["Our DFT code, r²SCAN DFPT permittivity and Born charges with their ground state (10 atoms, 5×5×5 k-mesh, further k-points of its own for the field's response): 18 s on 16 vCPUs (Intel Xeon).", "Our DFT code, RPA@r²SCAN dielectric matrix at one q-point with its ground state (10 atoms, 4 k-points, 1,023 empty bands, 150 eV screening cutoff): 9 s on 16 vCPUs (Intel Xeon).", "Our DFT code, DD-RSH-CAM single point (10 atoms, 98 k-points): 41 s on 16 vCPUs (Intel Xeon).", "Our DFT code, DD-RSH-CAM's screened stand-in single point with band energies (10 atoms, 98 k-points, bands at 1 k-point): 59 s on 16 vCPUs (Intel Xeon).", "Our DFT code, r²SCAN single point (10 atoms, 98 k-points): 15 s on 4 vCPUs (Intel Xeon).", "Our DFT code, HSE06 single point with band energies (10 atoms, 98 k-points, bands at 1 k-point): 42 s on 16 vCPUs (Intel Xeon).", "Our DFT code, r²SCAN single point with band energies (10 atoms, 162 k-points, bands at 4 k-points): 8 s on 4 vCPUs (Intel Xeon).", "Our DFT code, r²SCAN DFPT Γ-point phonons, permittivity and Born charges with their ground state (10 atoms, 5×5×5 k-mesh, further k-points of its own for the field's response): 14 s on 16 vCPUs (AMD EPYC).", "pydefect, finite-size charge corrections, 35 runs: 1 to 6 s each on 4 vCPUs, summing to 92 s.", "Its runs, timed or not, include those on the perfect crystal, and the semilocal search for the defect's structures."]}}